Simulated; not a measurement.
{"formula": "In2O3", "space_group": "Ia-3", "property": "a dopant's or impurity's charge states, levels and formation energy", "of": {"defect": "Hf on In's site", "site": ["In", "24d", 0.2839, 0, 0.25]}, "series": ["Guests on In's site in In2O3 (Ia-3)", "Hf on In's site in different crystals"], "results": {"r²SCAN": {"method": {"name": "r²SCAN supercell at one k-point, searched from several starting structures in PBEsol, corrected for its size, and set against HSE06's band edges, with the energies of the states that are stable or nearly so from a larger supercell of 160 atoms", "program": "VASP 6.6.1 for the supercells and the alignment of the band edges, and our DFT code for the host's permittivities, gap in HSE06 and competing phases, with our own scripts for the search, the relaxations and the size correction", "known_error": "As it's run here, against 33 measured levels of 4d and 5d metals on a site (21 in Si or Ge), this method was 0.18 eV off on average, or 14% of the gap (35% at worst), and mostly too high, where guessing mid-gap is 26% off. Any that it didn't find in the gap (5) count as at its edge. That passed our mark. As it's run here, 16 levels of single donors were 0.12 eV from measured ones on average, or 39% of their mean depth. It gave no value for 4 more, which may be the harder ones. The tests of the method as it's run here weren't blind: the calculation, and our rules for which values count, were refined after results on those cases had been seen, though nothing was fitted to them. With earlier builds and no larger supercell, a blind test missed our pass mark on 20 donors, whose depths were 0.15 eV from measured ones on average (75% of the mean depth). Formation energies were checked only for 8 interstitial 3d metals in Si, and were 0.43 eV (16%) from measured ones on average, and mostly too low.", "formation_energies": "They are VASP's, all raised by 0.28 eV, which is our DFT code's difference from it on single points at a charge of +1, each with its own elements. That is because VASP's PAW files here are lighter."}, "values": {"host_band_gap_in_HSE06_eV": 2.6, "stable_charges": [1, 0], "further_charges_may_be_stable": true, "transition_levels": [{"charges": "+1/0", "rests_on": "a hydrogen-like model with r²SCAN's band mass", "above_valence_band_eV": 2.58, "below_conduction_band_eV": 0.03, "kind": "shallow donor"}], "formation_energy_with_fermi_level_at_valence_band_top_eV": {"+1": -2.84, "0": -0.26}, "formation_energy_with_fermi_level_in_mid_gap_eV": -1.54, "growth_for_these_energies": {"favours_the_defect": "most", "chemical_potentials_from_elements_at_0_K_eV": {"Hf": -5.26, "In": -0.02}, "in_equilibrium_with": ["solid InO from Alexandria", "solid HfO₂ from the Materials Project"]}}, "bader_charges": {"method": "Bader's partition of r²SCAN's density in our DFT code, on VASP's structures and spins, in units of e. They are usually much smaller than formal charges.", "by_the_cell's_charge": {"+1": {"guest": 2.71, "atom_that_it_replaces": 1.95, "nearest_neighbours": [{"element": "O", "count": 6, "mean_charge": -1.34, "in_the_perfect_crystal": -1.3}]}}}, "second_code": {"method": "Our DFT code repeated the stable states in r²SCAN as single points on VASP's structures and spins, with its own PAW files and its own energies of the elements. It then searched each for a lower electronic state, with the spin free and the atoms held. The structures, the band edges, any change in a larger supercell and any hydrogen-like estimate are taken from the first calculation, so those aren't checked.", "formation_energy_from_the_elements_in_mid_gap": {"VASP_eV": -7.05, "dft_eV": -6.78, "difference_as_percent": 3.9}, "search_by_charge": {"+1": "It found no state more than 0.05 eV lower."}}}, "HSE06": {"method": {"name": "HSE06 supercell at one k-point, with the atoms relaxed from where r²SCAN left them after a search in PBEsol, and corrected for its size, with r²SCAN's changes of energy in a larger supercell of 160 atoms", "program": "Our DFT code, after the semilocal runs in VASP 6.6.1, with our own scripts for the search, the relaxations and the size correction", "known_error": "As it's run here, against 33 measured levels of 4d and 5d metals on a site (21 in Si or Ge), this method was 0.12 eV off on average, or 10% of the gap (32% at worst), and mostly too high, where guessing mid-gap is 26% off. Any that it didn't find in the gap (6) count as at its edge. That passed our mark. As it's run here, 19 levels of single donors were 0.10 eV from measured ones on average, or 32% of their mean depth. It gave no value for 1 more, which may be the harder ones. The tests of the method as it's run here weren't blind: the calculation, and our rules for which values count, were refined after results on those cases had been seen, though nothing was fitted to them. With an earlier build of VASP, no larger supercell and the atoms held, a blind test missed our pass mark on 20 donors, whose depths were 0.13 eV from measured ones on average (59% of the mean depth)."}, "values": {"host_band_gap_eV": 2.61, "stable_charges": [1, 0], "further_charges_may_be_stable": true, "transition_levels": [{"charges": "+1/0", "rests_on": "a hydrogen-like model with r²SCAN's band mass", "above_valence_band_eV": 2.58, "below_conduction_band_eV": 0.03, "kind": "shallow donor"}]}}, "DD-RSH-CAM": {"method": {"name": "DD-RSH-CAM supercell at one k-point, with the atoms relaxed from where r²SCAN left them after a search in PBEsol, and corrected for its size, with r²SCAN's changes of energy in a larger supercell of 160 atoms", "program": "Our DFT code, after the semilocal runs in VASP 6.6.1, with our own scripts for the search, the relaxations and the size correction", "known_error": "As it's run here, against 31 measured levels of 4d and 5d metals on a site (21 in Si or Ge), this method was 0.17 eV off on average, or 13% of the gap (32% at worst), and mostly too high, where guessing mid-gap is 25% off. Any that it didn't find in the gap (6) count as at its edge. That passed our mark. It gave no value for 2 more. As it's run here, 20 levels of single donors were 0.15 eV from measured ones on average, or 50% of their mean depth, and mostly too deep. The tests of the method as it's run here weren't blind: the calculation, and our rules for which values count, were refined after results on those cases had been seen, though nothing was fitted to them. With an earlier build of VASP, no larger supercell and the atoms held, a blind test missed our pass mark on 17 donors, whose depths were 0.19 eV from measured ones on average (79% of the mean depth)."}, "values": {"host_band_gap_eV": 3.68, "stable_charges": [1, 0], "further_charges_may_be_stable": true, "transition_levels": [{"charges": "+1/0", "rests_on": "a hydrogen-like model with r²SCAN's band mass", "above_valence_band_eV": 3.65, "below_conduction_band_eV": 0.03, "kind": "shallow donor"}]}}}, "agreement": "The functionals r²SCAN, HSE06 and DD-RSH-CAM agree that this defect can turn positive (a donor level), and that it is stable at a charge of +1 and 0. A level counts here however deep it is, and needn't dope the crystal. Further charges may be stable in each. The one level that can be compared is (+1/0): r²SCAN, HSE06 and DD-RSH-CAM make it shallow by the same hydrogen-like model, and differ by under 1% of the gap. These results aren't independent: the hybrids start from r²SCAN's structures and spins, or from each other's, and try no other charge, and r²SCAN takes HSE06's band edges.", "formation_energy_from_the_elements_in_mid_gap": {"about": "The guest comes from its element at 0 K, and any atom that it replaces returns to its own, so no compound limits their chemical potentials. The Fermi level is in the middle of HSE06's gap, and each method has its own lowest charge there. The elements have r²SCAN's structures and magnetic orders in each method, but for weak moments and moves worth under 0.05 eV, and any change that r²SCAN found in a larger supercell is added in each. Unless it's noted otherwise, the r²SCAN and rev-vdW-DF2 values are VASP's, shifted by our DFT code's difference from it on single points in r²SCAN. The HSE06 value comes from the same code and supercells as its levels, with no dispersion forces. The rev-vdW-DF2 value comes from single points in VASP on r²SCAN's structures and spins, at each charge within 0.5 eV of the lowest in r²SCAN. HSE06's and rev-vdW-DF2's formation energies haven't been checked against measurements. HSE06's value rests on elemental Hf, and a hybrid is poorly suited to a metal with partly filled d bands. The shift of VASP's values is 0.28 eV upwards.", "r²SCAN": {"program": "VASP, shifted towards our DFT code", "charge": 1, "energy_eV": -6.78}, "HSE06": {"program": "our DFT code", "charge": 1, "energy_eV": -6.93, "by_charge_with_fermi_level_at_valence_band_top_eV": {"+1": -8.23}}, "rev-vdW-DF2": {"program": "VASP, shifted towards our DFT code", "charge": 1, "energy_eV": -6.64}, "agreement": {"on_the_sign": "they agree", "spread_eV": 0.29, "spread_as_percent_of_the_mean_size": 4}}, "explaining_quantities": {"about": "These are for the first supercell, and the charges that came out stable, except those whose energy is only an estimate. Each functional relaxes from the last one's structure, and stops once it's predicted to gain under 8 meV more (16 in r²SCAN, after its first step), so distances may be a few hundredths of an Å off its own minimum, or still the last one's. One k-point can split bonds that should be equal, by as much as 6% for a soft centre in a narrow gap, and so a splitting of that size doesn't show a real distortion. A guest's move off its site may be false too. Orbitals are Kohn–Sham ones at the supercell's one k-point, which misses the band edges, and count from that functional's own valence-band top with no correction for the cell's charge, so they aren't transition levels. The nearest atoms needn't all be bonded.", "host_band_edges_on_r²SCAN's_structure_with_the_mean_potentials_aligned": {"r²SCAN": {"valence_band_top_eV": 0.0, "conduction_band_bottom_eV": 1.66}, "HSE06": {"valence_band_top_eV": -0.75, "conduction_band_bottom_eV": 1.85}}, "host_static_permittivity_in_r²SCAN_principal_values": [10.5, 10.5, 10.5], "r²SCAN": {"moments_and_shares": "within VASP's atomic spheres", "nearest_atoms_of_the_replaced_atom_Å": {"O": [2.14, 2.14, 2.21, 2.21, 2.23, 2.23]}, "by_charge": {"+1": {"nearest_atoms_Å": {"O": [2.06, 2.06, 2.08, 2.08, 2.17, 2.17]}, "guest_off_its_site_Å": 0.01, "largest_move_of_a_host_atom_Å": 0.13, "the_cell's_moment_μB": 0, "highest_filled_orbital": {"eV": -0.07, "percent_on_the_guest": 0}, "lowest_empty_orbital": {"eV": 2.58, "percent_on_the_guest": 1}}}}, "HSE06": {"moments_and_shares": "Hirshfeld's and Voronoi's, in our DFT code", "nearest_atoms_of_the_replaced_atom_Å": {"O": [2.14, 2.14, 2.2, 2.21, 2.22, 2.23]}, "by_charge": {"+1": {"nearest_atoms_Å": {"O": [2.06, 2.06, 2.09, 2.09, 2.18, 2.18]}, "guest_off_its_site_Å": 0.0, "largest_move_of_a_host_atom_Å": 0.12, "the_cell's_moment_μB": 0, "highest_filled_orbital": {"eV": -0.07, "percent_on_the_guest": 0}, "lowest_empty_orbital": {"eV": 3.53, "percent_on_the_guest": 0}}}}, "DD-RSH-CAM": {"moments_and_shares": "Hirshfeld's and Voronoi's, in our DFT code", "nearest_atoms_of_the_replaced_atom_Å": {"O": [2.14, 2.14, 2.21, 2.21, 2.22, 2.22]}, "by_charge": {"+1": {"nearest_atoms_Å": {"O": [2.07, 2.07, 2.09, 2.09, 2.17, 2.17]}, "guest_off_its_site_Å": 0.0, "largest_move_of_a_host_atom_Å": 0.12, "the_cell's_moment_μB": 0, "highest_filled_orbital": {"eV": -0.07, "percent_on_the_guest": 0}, "lowest_empty_orbital": {"eV": 4.63, "percent_on_the_guest": 0}}}}}, "structure": {"host": {"relaxed_in": "r²SCAN", "relaxed_by": "our DFT code", "cell": {"a": 10.157}, "sites": [["In", "8a", 0, 0, 0], ["In", "24d", 0.2839, 0, 0.25], ["O", "48e", 0.0954, 0.1401, 0.6322]], "starting_structure": "a measured one from the Crystallography Open Database"}, "defect_in_r²SCAN": {"supercell_vectors_Å": [[0.0, 0.0, -10.157], [0.0, 10.157, 0.0], [10.157, 0.0, 0.0]], "the_16_nearest_atoms_from_the_guest_by_charge_Å": {"+1": [["O", -1.51, -0.91, -1.06], ["O", -1.51, 0.91, 1.06], ["O", 0.69, -1.28, 1.49], ["O", 0.69, 1.28, -1.49], ["O", 1.18, -1.4, -1.17], ["O", 1.18, 1.4, 1.16], ["In", 2.2, -0.01, -2.55], ["In", 2.2, 0.01, 2.55], ["In", 2.2, -2.55, 0.33], ["In", 2.2, 2.56, -0.33], ["In", -0.35, 2.21, 2.56], ["In", -0.35, -2.21, -2.56], ["O", 3.51, -0.97, 1.11], ["O", 3.51, 0.97, -1.11], ["In", -0.36, -2.88, 2.54], ["In", -0.36, 2.89, -2.54]]}}}, "notes": {"on all the methods": ["Charges from +1 to −1 were calculated, in a supercell of 80 atoms whose images lie 10.2 Å apart. There, at one mean-value k-point, away from Γ, VASP relaxed 26 defect structures with PBEsol, and then, with r²SCAN, the best at each charge that the defect held. A relaxation stops, often at its first step in the second functional, once it is predicted to gain under 4 meV more in the first or 8 meV in the second (16 after its first step), and that gain is counted. One that runs out of steps may have up to 50 meV left. The size correction (after Kumagai and Oba) uses a static permittivity of 10.5. Of the structures in PBEsol, 4 began from random distortions on the reported site, at a charge of +1. Where PBEsol left other forms near the best there, the lowest few were relaxed in r²SCAN too. That stage found no clearly lower state that is counted. Each of two sites of In had its own search through the charges. The numbers here are for the site In2, on which the defect costs least in r²SCAN, to within 0.05 eV, at a charge of +1.", "The levels on the other site are only for information, and are from r²SCAN's energies in the first supercell, counted from HSE06's valence-band top. On In1 it costs 0.14 eV more in mid-gap, and has (+1/0) shallow, about 0.026 eV from the conduction-band bottom by a hydrogen-like model.", "Only the nearest neighbours are listed, so longer bonds may be left out.", "An element's sites are numbered in the order in which the structure lists them.", "Every value leaves out spin–orbit coupling, which in r²SCAN hardly changes the host's gap. It is strong in the 5d shell of Hf, so any level or spin that involves that shell is less sure.", "The host was relaxed with its symmetry kept. On a coarser k-mesh that both codes took, VASP's gap with the supercell's PAW files differs from our DFT code's in HSE06 by +0.003 eV (+0.1%), and in DD-RSH-CAM by −0.003 eV (−0.1%).", "DD-RSH-CAM's share of exact exchange comes from the electronic permittivity in r²SCAN, and wasn't made self-consistent. Fitted to the screening in the random-phase approximation on r²SCAN's bands, its inverse range is 1.40 Å⁻¹.", "The search can still miss a lower structure. In 91 settled defects of a random sample, twelve further random starting structures at each charge that they held lowered the least energy at some Fermi level by over 0.1 eV in 11, in r²SCAN's first supercell. The median of those falls was 0.4 eV (17% of the gap), and the largest 1.9 eV. Counting unstable charges too, 27 of 424 states fell by over 0.1 eV. This record's values include no such further random structures.", "To scale any error here, 0.1 eV is 3.8% of this crystal's gap in HSE06. The tests and other runs of ours that the methods' notes cite mostly used earlier builds of the programs."], "on r²SCAN": ["Its formation energy is below zero at every Fermi level, so either the crystal takes up this defect in bulk, or a competing phase that would limit it isn't listed.", "Aligned by the mean electrostatic potential, HSE06's valence-band top lies 0.75 eV below r²SCAN's, and its conduction-band bottom 0.19 eV above r²SCAN's, whose gap is 1.66 eV with the supercell's settings. Unless it is said below, a deep level stays put while those edges move, so its depth changes by that edge's shift.", "With r²SCAN, VASP also relaxed the states that are stable or nearly so in a larger supercell, of 160 atoms whose images lie 14.4 Å apart, and corrected them likewise. That changed their energies by −0.02 eV at +1. The results include those changes, while the structures are the first cell's. Any other charge takes the change of the nearest one that was repeated. Counting from the valence-band top, the first cell alone gave (+1/0) shallow, about 0.026 eV from the conduction-band bottom by a hydrogen-like model.", "The level (+1/0) is shallow: no deeper state of its electron was found by a search that began in PBEsol, and a hydrogen-like model with a calculated band mass of 0.21 free-electron masses binds it by roughly 0.026 eV.", "At a charge of +1, it has 6 O at 2.06 to 2.17 Å, where In had 6 O at 2.14 to 2.23 Å.", "Where Hf has a partly filled d or f shell, its levels are less sure, since r²SCAN misplaces such a shell. At a charge of −1 the extra electrons spread widely from each of the search's usual starting structures that settled in PBEsol, whose conduction band lies too low. So four distorted starting structures were relaxed again at a k-point where that band lies 1.64 eV higher. None gave a settled structure with those electrons localised in the gap. A DX centre isn't ruled out.", "O₂ is taken as no richer than at 1000 K and 1 bar, and all else is at 0 K.", "HSE06 often makes so wide a gap too narrow, by a few tenths of an eV or, in the widest, by over 2 eV, so levels may lie further from one edge or both than is given, and one just inside the true gap may be missed. The edges' error also passes into the formation energies of charged states, and of those with a shallow or localised carrier.", "The chemical potentials rest on energies at 0 K in r²SCAN, by our DFT code, of the elements, the host and any competing phases, each relaxed within its symmetry and searched for lower magnetic states in small cells. Those phases were picked from lists of known and predicted crystals by earlier calculations and learned potentials' estimates, so one may have been missed. Unmeasured cells that seem to be only the host with a little of the guest weren't counted.", "The potentials depend on a compound of which our lists have no measured structure. If it isn't really so stable, the defect would usually cost less."], "on HSE06": ["Our DFT code then relaxed the perfect cell and two of the defect's structures in HSE06, on the same lattice. The perfect cell's atoms hardly moved. The valence-band top and the gap of 2.61 eV are HSE06's by our DFT code for the crystal's own cell, whose atoms were relaxed likewise, but on a k-mesh and with its symmetry kept. That hardly changed the gap.", "At each structure's end our DFT code searched for a lower electronic state, with the net spin free. The atoms were held in that search, so it can miss a state that is lower only once they have moved. For the states that count it found none more than 0.03 eV lower.", "With r²SCAN, VASP also relaxed the states that are stable or nearly so in a larger supercell, of 160 atoms whose images lie 14.4 Å apart, and corrected them likewise. That changed their energies by −0.02 eV at +1. HSE06 wasn't run in that cell, and its energies at those charges are given the same changes. Any other charge takes the change of the nearest one that was repeated.", "As the Fermi level rises through the gap, the defect's charge goes from +1 to 0. (+1/0) is shallow: no deeper state of its electron was found, and a hydrogen-like model with a calculated band mass of 0.21 free-electron masses binds it by roughly 0.026 eV. No negative state was found to be stable in the gap.", "Counting from the valence-band top, the study from r²SCAN's energies, in the same gap, has (+1/0) shallow, about 0.026 eV from the conduction-band bottom by a hydrogen-like model.", "At a charge of +1, it has 6 O at 2.06 to 2.18 Å, where In had 6 O at 2.14 to 2.23 Å.", "In HSE06 some of the charge is in a band at a charge of 0, so that state is left out.", "The defect's own relaxation in HSE06 gained 0.01 eV at +1.", "Where Hf has a partly filled d or f shell, its levels are less sure, since its starting structures and spins come from semilocal functionals, and a hybrid too can misplace such a shell. At a charge of −1 the extra electrons spread widely from each of the search's usual starting structures that settled in PBEsol, whose conduction band lies too low. So four distorted starting structures were relaxed again at a k-point where that band lies 1.64 eV higher. None gave a settled structure with those electrons localised in the gap. A DX centre isn't ruled out.", "These further numbers aren't settled. A state at a charge of 0 isn't counted, since some of the charge is in a band. If it is counted, then by HSE06's own states, at +1 and 0, (+1/0) lies 0.67 eV inside the conduction band. The energy of so spread an electron depends on the cell. At its one k-point, the perfect crystal's lowest empty level lies 0.93 eV above the conduction-band bottom, and the electron gains up to 0.12 eV by exchange with itself.", "A shallow level's depth isn't the hybrid's own, since the model takes the mass and permittivity that the study in r²SCAN used. HSE06 often makes so wide a gap too narrow, by a few tenths of an eV or, in the widest, by over 2 eV, so levels may lie further from one edge or both than is given, and one just inside the true gap may be missed."], "on DD-RSH-CAM": ["Our DFT code then relaxed the perfect cell and two of the defect's structures in DD-RSH-CAM, on the same lattice. The perfect cell's atoms moved by up to 0.01 Å, which gained 0.03 eV, and the defect's structures were given the same moves beforehand. The valence-band top and the gap of 3.68 eV are DD-RSH-CAM's by our DFT code for the crystal's own cell, whose atoms were relaxed likewise, but on a k-mesh and with its symmetry kept. That hardly changed the gap. DD-RSH-CAM's share of exact exchange falls from 100% at short range to 23% at long range, which is the inverse of the crystal's electronic permittivity, and is half way between at 0.3 Å.", "At each structure's end our DFT code searched for a lower electronic state, with the net spin free. The atoms were held in that search, so it can miss a state that is lower only once they have moved. For the states that count it found none more than 0.03 eV lower.", "With r²SCAN, VASP also relaxed the states that are stable or nearly so in a larger supercell, of 160 atoms whose images lie 14.4 Å apart, and corrected them likewise. That changed their energies by −0.02 eV at +1. DD-RSH-CAM wasn't run in that cell, and its energies at those charges are given the same changes. Any other charge takes the change of the nearest one that was repeated.", "As the Fermi level rises through the gap, the defect's charge goes from +1 to 0. (+1/0) is shallow: no deeper state of its electron was found, and a hydrogen-like model with a calculated band mass of 0.21 free-electron masses binds it by roughly 0.026 eV. No negative state was found to be stable in the gap.", "Counting from the valence-band top, the study from r²SCAN's energies, in HSE06's gap of 2.6 eV, has (+1/0) shallow, about 0.026 eV from the conduction-band bottom by a hydrogen-like model.", "At a charge of +1, it has 6 O at 2.07 to 2.17 Å, where In had 6 O at 2.14 to 2.22 Å.", "In DD-RSH-CAM some of the charge is in a band at a charge of 0, so that state is left out.", "The defect's own relaxation in DD-RSH-CAM gained 0.01 eV at +1.", "Where Hf has a partly filled d or f shell, its levels are less sure, since its starting structures and spins come from semilocal functionals, and a hybrid too can misplace such a shell. At a charge of −1 the extra electrons spread widely from each of the search's usual starting structures that settled in PBEsol, whose conduction band lies too low. So four distorted starting structures were relaxed again at a k-point where that band lies 1.64 eV higher. None gave a settled structure with those electrons localised in the gap. A DX centre isn't ruled out.", "These further numbers aren't settled. A state at a charge of 0 isn't counted, since some of the charge is in a band. If it is counted, then by DD-RSH-CAM's own states, at +1 and 0, (+1/0) lies 0.42 eV inside the conduction band. The energy of so spread an electron depends on the cell. At its one k-point, the perfect crystal's lowest empty level lies 0.96 eV above the conduction-band bottom, and the electron gains up to 0.41 eV by exchange with itself.", "A shallow level's depth isn't the hybrid's own, since the model takes the mass and permittivity that the study in r²SCAN used. In our tests on oxides of Zn, Cd or main-group metals, DD-RSH-CAM's gap was usually wider than the measured one, in nine of them by 0.7 eV on average. So this gap may be too wide, and levels may lie nearer one edge or both than is given."]}, "run_times": ["HSE06 single point, with a search for lower states, in our DFT code (80 atoms): 14 s on one H100.", "HSE06 relaxation, with a search for lower states, in our DFT code, 3 runs (80 atoms): 13 to 20 s each on one H200.", "HSE06 band edges of the host in our DFT code (40 atoms): 54 s on 16 vCPUs (AMD EPYC).", "HSE06 relaxation of the host's own cell in our DFT code (40 atoms): 105 s on 8 vCPUs (AMD EPYC).", "HSE06 band edges of the host in our DFT code (40 atoms): 225 s on 8 vCPUs (Intel Xeon).", "DD-RSH-CAM single point, with a search for lower states, in our DFT code (80 atoms): 454 s on 8 vCPUs (AMD EPYC).", "DD-RSH-CAM relaxation, with a search for lower states, in our DFT code (80 atoms): 398 s on 8 vCPUs (AMD EPYC).", "DD-RSH-CAM band edges of the host in our DFT code (40 atoms): 102 s on 16 vCPUs (AMD EPYC).", "DD-RSH-CAM relaxation of the host's own cell in our DFT code (40 atoms): 226 s on 8 vCPUs (Intel Xeon).", "DD-RSH-CAM band edges of the host in our DFT code (40 atoms): 318 s on 8 vCPUs (AMD EPYC).", "DD-RSH-CAM relaxation, with a search for lower states, in our DFT code, 2 runs (80 atoms): 26 to 34 s each on one H200.", "HSE06 single point of a reference in our DFT code, 2 runs (1 to 2 atoms): 26 to 61 s each on 8 vCPUs (AMD EPYC).", "r²SCAN single point, with a search for lower states, in our DFT code, 2 runs (80 atoms): 37 to 42 s each on 8 vCPUs (AMD EPYC).", "r²SCAN single point of a reference in our DFT code, 2 runs (1 to 2 atoms): 4 to 7 s each on 8 vCPUs (AMD EPYC)."]}